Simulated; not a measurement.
{"formula": "La2GeSi3", "space_group": "Pmm2", "property": "orbital make-up of the electronic states", "method": {"name": "r²SCAN, with Löwdin's projections of the states", "program": "our DFT code", "known_error": "In our tests on 61 crystals, our DFT code and VASP agreed within 0.05 eV on a centre and 1 point on a share nine times in ten, but another choice of orbitals often changes a share by 10 to 60% of itself, and typically moves a centre by 0.1 eV, or by 0.3 for an early metal's d and 0.7 for a metal's p."}, "notes": ["Our DFT code projects the states on free atoms' orbitals, made orthogonal by Löwdin's method, and our own script averages over energy, so counts and shares are approximate.", "A shell's centre is the mean energy of the middle 80% of its filled states, over all its element's atoms, and its marks are the means around their 10% and 90% points. Its count includes its share of the bonds, so a formally empty shell has one too.", "Energies are from the Fermi level, and states are counted down to −12 eV, or −17 for La 5d, Ge 4s, Ge 4p and Si 3p. A shell may have gaps between its marks, so its centre is a mean and needn't be a level. Weight in a distant band can pull a mark far out, and the centre too.", "Densities of states are of both spins, and are converged to about 5%, except beside narrow peaks and in dips. Those at the Fermi level are averaged over about 0.1 eV, so beside a steep edge they take in its tail.", "The rest of the states lies in shells that aren't named, such as most elements' outer s, or in no orbital, as between the atoms. Most metals' empty p shells aren't projected on, so their neighbours' counts and shares take in part of that weight.", "The d shell of La is wide enough to take in part of the neighbours' states, so its weight in the filled states and at the Fermi level can be too high.", "The f shell of La is empty in the free atom, so its count is mixed in from other states, and its weight in the filled states and at the Fermi level depends much on the projection."], "caution": "The crystal's structure or ground state is in some doubt; see the notes after the results.", "structure": {"cell": {"a": 4.059, "b": 4.399, "c": 7.52}, "sites": [["La", "1a", 0, 0, 0], ["La", "1c", 0.5, 0, 0.4909], ["Ge", "1b", 0, 0.5, 0.6592], ["Si", "1b", 0, 0.5, 0.3223], ["Si", "1d", 0.5, 0.5, 0.1626], ["Si", "1d", 0.5, 0.5, 0.8449]], "relaxed_in": "r²SCAN", "starting_structure": "a calculated one from the Alexandria database"}, "values": {"filled_shells": {"La 5d": {"electrons_per_atom": 2.2, "centre_eV": -2.52, "lower_mark_eV": -8.3, "upper_mark_eV": -0.4}, "La 4f": {"electrons_per_atom": 0.2, "centre_eV": -1.31, "lower_mark_eV": -5.5, "upper_mark_eV": -0.1}, "Ge 4s": {"electrons_per_atom": 1.3, "centre_eV": -8.96, "lower_mark_eV": -11.1, "upper_mark_eV": -2.3}, "Ge 4p": {"electrons_per_atom": 2.7, "centre_eV": -3.54, "lower_mark_eV": -7.7, "upper_mark_eV": -1.0}, "Si 3p": {"electrons_per_atom": 2.7, "centre_eV": -3.72, "lower_mark_eV": -8.3, "upper_mark_eV": -1.1}}, "states_at_the_fermi_level_per_eV_per_atom": 0.6, "mean_states_per_eV_per_atom_in_ranges_from_the_fermi_level": {"−1.5 to 0 eV": 0.45, "−0.3 to 0 eV": 0.63, "0 to 0.3 eV": 0.52, "0 to 1.5 eV": 0.54}, "shares_at_the_fermi_level_percent": {"La 5d": 33, "Si 3p": 28, "La 4f": 11, "Ge 4p": 9, "Ge 4s": 3, "the rest": 16}, "states_at_the_fermi_level_per_eV_per_atom_of_its_element": {"La 5d": 0.6, "La 4f": 0.2, "Ge 4s": 0.099, "Ge 4p": 0.33, "Si 3p": 0.33}}, "ground_state": {"method": "r²SCAN", "program": "our DFT code", "energy_above_hull_meV_per_atom": 51, "magnetic_order": "none"}, "notes_on_the_results": {"notes": ["Within 1.5 eV of the Fermi level the density of states, per eV and atom and averaged over about 0.1 eV, is highest (0.72) at the upper end of that range. Within 1.5 eV of the Fermi level it is lowest (0.32) at −0.75 eV.", "The remaining notes are on the crystal's structure and ground state.", "Another structure of this formula, one from OQMD in space group Imm2, lies 36 meV per atom below the crystal."]}, "run_times": {"this_property": ["Our DFT code, r²SCAN single point with density of states (6 atoms, 360 k-points, 2,160-point k-mesh for the density of states): 16 s on 16 vCPUs (AMD EPYC)."]}}